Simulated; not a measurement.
{"formula": "V2Pd2C", "space_group": "R-3m", "property": "magnetic ground state among collinear orders", "method": {"name": "r²SCAN", "program": "dft", "known_error": "On metals of V to Ni other than oxides and halides in our tests, it told rightly whether a magnet has a net moment or is an antiferromagnet in 82 of 96, made strong magnets' net moments 14% too large on average, and gave moments to 13 of 22 that have no magnetic order. Its competing phases and elements may have used one too. Put on one zero, their energies agreed within 0.13 meV per atom in nine of ten, but about one magnetic run in fifty ended in another state."}, "notes": ["The moments are spins alone, and a site's is that within a sphere whose radius is about 0.4 of its atom's shortest bond.", "The polarisation is averaged over about 0.1 eV.", "Moments that are too large can reverse the polarisation's sign, as they do in iron.", "In our tests r²SCAN made most magnetic metals' net moments too large, a few by over half. A weak moment can be several times too large, and even a large one may not be real."], "caution": "Some of these results are doubtful; see the notes after them.", "structure": {"cell": {"a": 2.855, "c": 26.259}, "sites": [["V", "6c", 0, 0, 0.3763], ["Pd", "6c", 0, 0, 0.1226], ["C", "3a", 0, 0, 0]], "relaxed_in": "r²SCAN", "starting_structure": "a calculated one, made by putting other elements into a structure from the Materials Project or the Crystallography Open Database and relaxing it with the learned potential PET-OMat"}, "values": {"magnetic_order": "ferromagnetic", "kind_of_order_is_decided_in_this_method": false, "net_moment_μB_per_formula_unit": 0.35, "magnetisation_T": 0.066, "site_moments_μB": {"V": 0.12}, "spin_polarisation_at_fermi_level_percent": 12, "list_of_orders": [{"order": "parallel spins", "energy_meV_per_magnetic_atom": 0}, {"order": "no moments", "energy_meV_per_magnetic_atom": 0.3}]}, "ground_state": {"method": "r²SCAN", "program": "dft", "energy_above_hull_meV_per_atom": 33}, "notes_on_the_results": {"notes": ["By their coarse meshes of k-points, the list's energies can be several meV off.", "The magnetic order is undecided, since the lowest states are too close to rank with confidence. One of them has no moments, and the values are for another. DFT often gives a metal weak moments that the real one lacks, so this one's may not be real.", "No state is clearly lower than this one, of those found from seven collinear starts. The list's distances and energies, per V, are from rougher runs with fewer k-points, on the structure relaxed from parallel spins. With the two compared states relaxed and with the full k-points, the best other state lies 0.5 meV per V higher. One rougher run, whose opposed spins are slight within the atomic spheres, ended 0.2 meV per V below parallel spins, and isn't counted among the other states."]}}